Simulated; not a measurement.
{"property": "capture of carriers at a defect's level", "host": "SiGe, ordered as zinc blende (the real alloy is random)", "formula": "SiGe", "space_group": "F-43m", "defect": "an interstitial Cu", "symbol": "Cu_i", "level": "(+1/0)", "series": ["Capture at the levels of Cu_i in SiGe, ordered as zinc blende (the real alloy is random)", "Capture at the (+1/0) level of Cu_i in SiGe, ordered as zinc blende (the real alloy is random), alone and with a neighbouring defect", "Capture at the (+1/0) level of interstitials in SiGe, ordered as zinc blende (the real alloy is random)", "Capture at the (+1/0) level of interstitial Cu, in several hosts"], "method": "Every value is calculated by DFT, and not measured, in our plane-wave PAW DFT code. Each is under its method's name: the screened hybrid HSE06; DD-r²SCAN, which is r²SCAN with a share of 1/ε∞ = 0.081 of unscreened exact exchange; the middle-range hybrid HISS; or plain r²SCAN, whose gap is too narrow. The cell has 216 sites, on r²SCAN's lattice, with a shifted 2×2×2 k-mesh and smooth cutoffs centred on 360 eV (HSE06 and HISS) and 450 eV (DD-r²SCAN and r²SCAN). The defect's runs and the band edges take large frozen cores for Ge. Each charge's start came from a search of many sites, shapes and spins in r²SCAN and HSE06. HSE06 relaxed those starts. To find two states that a downhill path joins, one charge's structure is then given the other charge and relaxed. Each method relaxed both states at those spins, and followed each along the line through the minima, with closed shells kept unpolarised. Lower electronic states were searched for at both minima's structures, and not at the other points. The points take a looser SCF tolerance than the default, which moved a test's energy by under 0.2 meV. Where the carrier leaves its orbital on the defect, the difference of the two curves is extended as a straight line. Levels have Kumagai and Oba's correction (Phys. Rev. B 89, 195205), and count from that method's own band edges. Cross-sections follow Alkauskas, Yan and Van de Walle (Phys. Rev. B 90, 075202), on each method's anharmonic curves. All take HSE06's electron–phonon coupling with the bands within 26 meV of the edge, uncorrected for the cell's charge, and a point charge's Sommerfeld factor at HSE06's harmonic mean mass. That analysis is by our own code. There is no spin–orbit coupling, dispersion term, vibrational entropy or narrowing of the gap by vibrations.", "lab_check": {"result": "This kind missed most of the marks that were set before it was compared with measurements. Only its levels passed. The figures are HSE06's, mostly for Si, Ge and GaN, and no gate oxide or silicon nitride was checked.", "levels": "Passed in HSE06 and DD-r²SCAN, and missed in the other two. 55 of 57 were found, and missed by 0.13 eV on average (10% of the gap), and by up to 0.67. DD-r²SCAN's missed by 0.13, HISS's by 0.18 and r²SCAN's by 0.28. Differences within a host missed by 0.14 eV, which is 90% of their mean size, though those over 0.2 eV had the right sign in 93% of pairs. The only three in oxides (Ga₂O₃ and ZnO) were all about 0.4 eV too shallow (34 to 71% of their depth). HSE06's gaps of GaN and AlN are 8% too narrow, and the other hybrids' 5 to 16% too wide. Oxides' gaps may be further off.", "relaxation_energies": "Missed. 20 were too large by 0.17 eV on average (53% of the measured mean), as an offset and not a factor, and the other hybrids' were larger still. In GaN about 0.07 eV of that comes from how the measured ones are defined. Changes within a host were good to 28%, and those over 0.1 eV had the right sign in 96% of pairs. Ten phonon energies were 37% too low, largely as they leave out the ions beyond the cell.", "light": "Missed. All 16 energies were too low, by 0.45 eV on average (17%; DD-r²SCAN's missed by 12% and HISS's by 11%) and by up to 1.3 in ZnO, though changes over 0.2 eV within a host all had the right sign. Ten widths in GaN were within 11% on average, but their order was unreliable.", "cross_sections": "Missed badly. 30 of 44 got a value. The 16 that release under three times their relaxation energy were off by a median factor of 10, and by up to 10⁵. The other 14 were off by a median factor of about 6,000, and by up to 10¹⁰ or more, nearly all too low, as were all 7 at attractive centres.", "barriers": "Missed. The cross-sections' own had a value for only 11, which missed by 0.02 eV on average, or as much as their size. Of the 16 classical barriers on the curves, 8 were under 0.1 eV, and the rest were 0.12 to 2.3 eV. So a high barrier or a small cross-section here doesn't show that the real capture is slow."}, "known_error": "A random sample, of 69 levels of 25 defects, was repeated in HSE06 in a cell about twice as large, at one k-point. In gaps over 2 eV the levels moved by 0.3% of the gap on average, the relaxation energies by 1.5% of their mean and the barriers by 5% of theirs. In narrower gaps those were 1.3%, 7% and 27%, the last mostly in a few cases. Cross-sections typically moved under twofold, but at worst by over 10⁵ (in Ge). By the later, fuller set of those repeats, about one in nine distances between the minima, and one in seven Huang–Rhys factors, moved by 10% or more. Searching 26 crossings in all coordinates changed their barriers by about 20% of their mean, and lowered 5 by over 0.1 eV. In a small cell, VASP's HSE06 repeated 172 sums of the two relaxation energies to 0.3% of their mean in the wider gaps, and to 0.5% in the narrower. In one more it ended in another electronic state, and was 55% higher. A barrier that rests on an extended curve is rough. Searching 47 defects again, with three times the random moves, found a state that was over 0.1 eV lower at 5 of their 154 stable charges (3%), all in oxides.", "definitions": "Q is the mass-weighted distance along the straight line from the higher charge's minimum (x = 0) to the lower's (x = 1). A charge's relaxation energy is its energy at the other's structure above its own minimum. Its phonon energy is from the cell's curvature along Q about that minimum, and its Huang–Rhys factor counts the phonons in its relaxation. A barrier on the curves is the least classical energy at which the two states meet, with the carrier at its band's edge. Tunnelling or a crossing off the line can make a real activation energy far lower, and a repulsive centre's field adds to it. Marcus's is (released − λ)²/4λ, for the mean relaxation energy λ, where the two are within twofold. A capture is inverted if it releases more than the final charge's relaxation energy. Light's energies are vertical ones, between the level and that band's edge. They're given where they lie in the gap and both charges keep the carrier on the defect, and don't show that it glows. A width is at half height, for a Gaussian. It takes one vibration along the line for all those in the cell, and so is narrower than they would give wherever soft and stiff ones both take part. A cross-section is for direct capture by many phonons alone, into one final structure, and is the coefficient over √(3kT/m), with the density-of-states mass. It leaves out capture through excited or hydrogen-like states, other vibrations, Auger capture and light, so a real one can be far larger. The carrier is taken to be in its band, though many oxides trap holes by themselves. A host's atom between the sites, with an empty site beside it, has sometimes just swung aside by about 1 Å, with its bonds whole. A small v is a vacancy.", "notes_with_values_in_HSE06_unless_they_name_another_method": ["Some of these results are doubtful; see the notes after them."], "band_gap_eV": {"HSE06": 1.09, "DD-r²SCAN": 1.1, "HISS": 1.35, "r²SCAN": 0.77}, "level_above_valence_band_eV": {"HSE06": 0.91, "DD-r²SCAN": 0.82, "HISS": 1.18, "r²SCAN": 0.56}, "distance_between_the_minima_u½Å": {"HSE06": 0.38, "DD-r²SCAN": 0.42, "HISS": 0.36, "r²SCAN": 0.42}, "longest_move_of_an_atom_Å": {"HSE06": 0.02, "DD-r²SCAN": 0.02, "HISS": 0.02, "r²SCAN": 0.02}, "states": [{"charge": 1, "net_spin_μB": 0, "structure_in_HSE06": "One Cu lies between the sites, with 4 Si at 2.47 Å and 6 Ge at 2.81 Å.", "relaxation_energy_eV": {"HSE06": 0.01, "DD-r²SCAN": 0.02, "HISS": 0.02, "r²SCAN": 0.02}, "phonon_energy_meV": {"HSE06": 29, "DD-r²SCAN": 29, "HISS": 32, "r²SCAN": 28}, "Huang_Rhys_factor": {"HSE06": 0.51, "DD-r²SCAN": 0.62, "HISS": 0.5, "r²SCAN": 0.6}}, {"charge": 0, "net_spin_μB": 1, "structure_in_HSE06": "One Cu lies between the sites, with 4 Si at 2.45 Å and 6 Ge at 2.80 to 2.81 Å.", "relaxation_energy_eV": {"HSE06": 0.01, "DD-r²SCAN": 0.02, "HISS": 0.01, "r²SCAN": 0.02}, "phonon_energy_meV": {"HSE06": 28, "DD-r²SCAN": 28, "HISS": 31, "r²SCAN": 28}, "Huang_Rhys_factor": {"HSE06": 0.49, "DD-r²SCAN": 0.61, "HISS": 0.48, "r²SCAN": 0.58}}], "electron_capture": {"reaction": "Cu_i(+1) + e⁻ → Cu_i(0)", "centre": "attractive", "energy_released_eV": {"HSE06": 0.18, "DD-r²SCAN": 0.28, "HISS": 0.17, "r²SCAN": 0.21}, "barrier_on_the_curves_eV": {"HSE06": 0.97, "DD-r²SCAN": "over 2.5", "HISS": 0.8, "r²SCAN": 1.86}, "Marcus's_barrier_eV": {"HSE06": 0.47, "DD-r²SCAN": 0.98, "HISS": 0.42, "r²SCAN": 0.58}, "emitted_light_eV": {"HSE06": 0.17, "DD-r²SCAN": 0.27, "HISS": 0.16, "r²SCAN": 0.2}, "its_width_at_0_K_eV": {"HSE06": 0.05, "DD-r²SCAN": 0.05, "HISS": 0.05, "r²SCAN": 0.05}, "absorbed_light_that_frees_the_carrier_eV": {"HSE06": 0.2, "DD-r²SCAN": 0.3, "HISS": 0.19, "r²SCAN": 0.23}, "no_cross_section": "No usable electron–phonon coupling was obtained."}, "hole_capture": {"reaction": "Cu_i(0) + h⁺ → Cu_i(+1)", "centre": "neutral", "energy_released_eV": {"HSE06": 0.91, "DD-r²SCAN": 0.82, "HISS": 1.18, "r²SCAN": 0.56}, "barrier_on_the_curves_eV": {"HSE06": "over 2.5", "DD-r²SCAN": "over 2.5", "HISS": "over 2.5", "r²SCAN": 2.35}, "Marcus's_barrier_eV": {"HSE06": "over 2.5", "DD-r²SCAN": "over 2.5", "HISS": "over 2.5", "r²SCAN": "over 2.5"}, "emitted_light_eV": {"HSE06": 0.9, "DD-r²SCAN": 0.8, "HISS": 1.16, "r²SCAN": 0.55}, "its_width_at_0_K_eV": {"HSE06": 0.05, "DD-r²SCAN": 0.06, "HISS": 0.05, "r²SCAN": 0.05}, "absorbed_light_that_frees_the_carrier_eV": {"HSE06": 0.92, "DD-r²SCAN": 0.83, "HISS": 1.19, "r²SCAN": 0.58}, "doubts_on_the_cross_section": "In HSE06 the capture releases over three times its relaxation energy, where one vibration gives far too little, and other routes usually take over. The coupling along the line is very weak, as it is where symmetry forbids it, so other vibrations, or a band just past the edge, may carry the capture.", "direct_multiphonon_cross_section_at_300_K_cm²": {"HSE06": "under 1e-24", "DD-r²SCAN": "under 1e-24", "HISS": "under 1e-24", "r²SCAN": "under 1e-24"}, "in_HSE06": {"coupling_eV_per_u½Å": 0.0002, "coupling_taken_at": "Cu_i(+1)", "Sommerfeld_factor_at_300_K": 1.0}}, "agreement_between_methods": {"the_level_lies": {"in the gap's upper half": "HSE06, DD-r²SCAN, HISS and r²SCAN"}, "the_lower_barrier_on_the_curves_is": {"the electron's": "HSE06, HISS and r²SCAN", "neither, within 0.05 eV or both too high": "DD-r²SCAN"}, "the_electron's_capture_is": {"inverted": "HSE06, DD-r²SCAN, HISS and r²SCAN"}, "the_hole's_capture_is": {"inverted": "HSE06, DD-r²SCAN, HISS and r²SCAN"}, "range_of_λ_among_the_hybrids_as_percent_of_its_mean": 21}, "atoms_in_HSE06": {"orbital_that_takes_the_carrier": "By Löwdin's projections at x = 0.5 and one k-point, which can make like atoms differ, it has 16% on Cu1 (mostly s), and 18% on the half of the atoms that is furthest from the defect.", "bonds_and_near_distances_that_change_most_Å_from_+1_to_0": ["Si4–Cu1 2.468 → 2.450", "Si3–Cu1 2.467 → 2.450", "Si1–Cu1 2.467 → 2.451", "Si2–Cu1 2.467 → 2.451", "Ge8–Si2 2.399 → 2.407", "Si1–Ge7 2.399 → 2.406"], "columns": "atom | place at x = 0, in Å from the defect's middle | move to x = 1, in Å | moments at x = 0 and 1, in μB", "nearest_atoms": ["Cu1 | 0.00 0.00 0.00 | 0.00 0.00 0.00 | 0.00 0.11", "Si1 | 1.42 1.42 -1.42 | -0.01 -0.01 0.01 | 0.00 0.03", "Si2 | -1.42 1.42 1.42 | 0.01 -0.01 -0.01 | 0.00 0.03", "Si3 | -1.42 -1.43 -1.42 | 0.01 0.01 0.01 | 0.00 0.03", "Si4 | 1.43 -1.43 1.43 | -0.01 0.01 -0.01 | 0.00 0.03", "Ge1 | 0.00 2.81 0.00 | 0.00 0.00 0.00 | 0.00 0.02", "Ge2 | 0.00 0.00 -2.81 | 0.00 0.00 0.00 | 0.00 0.02", "Ge3 | -2.81 0.00 0.00 | 0.00 0.00 0.00 | 0.00 0.02", "Ge4 | 2.81 0.00 0.00 | 0.00 0.00 0.00 | 0.00 0.02", "Ge5 | 0.00 0.00 2.81 | 0.00 0.00 0.00 | 0.00 0.02", "Ge6 | 0.00 -2.81 0.00 | 0.00 0.00 0.00 | 0.00 0.02", "Ge7 | 2.81 2.81 -2.81 | -0.01 -0.01 0.01 | 0.00 0.02", "Ge8 | -2.81 2.81 2.81 | 0.01 -0.01 -0.01 | 0.00 0.02"]}, "curves_in_HSE06": {"columns": "x | Q in u½Å | the cell's energy in eV above its own minimum, of Cu_i(+1) | of Cu_i(0). Brackets mark a point that the curve leaves out, as one charge's electrons are changing their state there or before it, and a dash one that wasn't obtained.", "points": ["-13.42 | -5.13 | 2.596 | (2.822)", "-9.80 | -3.75 | 1.396 | 1.596", "-6.38 | -2.44 | 0.597 | 0.751", "-3.06 | -1.17 | 0.139 | 0.230", "0.00 | 0.00 | 0.000 | 0.014", "0.50 | 0.19 | 0.004 | 0.004", "1.00 | 0.38 | 0.015 | 0.000", "4.15 | 1.59 | 0.260 | 0.142", "7.48 | 2.86 | 0.851 | 0.605", "10.81 | 4.13 | 1.797 | 1.406", "14.27 | 5.45 | 3.164 | 2.607"]}, "host_crystal": {"primitive_cell_Å": ["2.7734 -2.7734 0.0000", "-2.7734 0.0000 -2.7734", "2.7734 2.7734 0.0000"], "supercell_matrix": [[3, 6, 3], [3, 0, 3], [3, 0, -3]], "nearest_image_Å": 16.6, "means_over_directions_in_HSE06": {"optical_permittivity": 12.37, "static_permittivity": 12.4}, "masses_of_one_band_and_valley_in_HSE06": {"electron": {"density_of_states": 0.33, "harmonic_mean": 0.26}, "hole": {"density_of_states": 0.46, "harmonic_mean": 0.16}}}, "notes_on_the_results": {"notes_with_values_in_HSE06_unless_they_name_another_method": ["In DD-r²SCAN the bound on the electron's barrier holds only on this straight line. Two parabolas with the mean relaxation energy would cross at under half that height, so a bent path may be far lower."]}, "run_times": ["HSE06 relaxation and search for lower electronic states in our DFT code, 3 runs (217 atoms): 32 to 41 s each on one H100.", "HSE06 in our DFT code: both charges' relaxations, the points of both curves, and the searches for lower electronic states (217 atoms): 310 s on one H100.", "HSE06 relaxation of the perfect supercell, and band edges in the primitive cell, in our DFT code (216 atoms): 20 s on one H200.", "HSE06 electron–phonon couplings with the band edges in our DFT code (217 atoms): 317 s on one H100.", "DD-r²SCAN in our DFT code: both charges' relaxations, the points of both curves, and the searches for lower electronic states (217 atoms): 554 s on one H100.", "DD-r²SCAN relaxation of the perfect supercell, and band edges in the primitive cell, in our DFT code (216 atoms): 24 s on one H200.", "HISS in our DFT code: both charges' relaxations, the points of both curves, and the searches for lower electronic states (217 atoms): 320 s on one H100.", "HISS relaxation of the perfect supercell, and band edges in the primitive cell, in our DFT code (216 atoms): 24 s on one H200.", "r²SCAN in our DFT code: both charges' relaxations, the points of both curves, and the searches for lower electronic states (217 atoms): 3,368 s on 32 vCPUs (Intel Xeon).", "r²SCAN relaxation of the perfect supercell, and band edges in the primitive cell, in our DFT code (216 atoms): 116 s on 32 vCPUs (Intel Xeon)."]}